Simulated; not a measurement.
{"formula": "C18H13BrN2O", "space_group": "P-1", "property": "orbital make-up of the electronic states", "method": {"name": "r²SCAN+rVV10, with Löwdin's projections of the states", "program": "our DFT code", "known_error": "In our tests on 61 crystals, our DFT code and VASP agreed within 0.05 eV on a centre and 1 point on a share nine times in ten, but another choice of orbitals often changes a share by 10 to 60% of itself, and typically moves a centre by 0.1 eV, or by 0.3 for an early metal's d and 0.7 for a metal's p."}, "notes": ["Our DFT code projects the states on free atoms' orbitals, made orthogonal by Löwdin's method, and our own script averages over energy, so counts and shares are approximate.", "A shell's centre is the mean energy of the middle 80% of its filled states, over all its element's atoms, and its marks are the means around their 10% and 90% points. Its count includes its share of the bonds, so a formally empty shell has one too.", "Energies are from the valence-band top, and states are counted down to −12 eV. A shell may have gaps between its marks, so its centre is a mean and needn't be a level. Weight in a distant band can pull a mark far out, and the centre too.", "The shares of the highest filled and the lowest empty state are means over any states that are degenerate with them. Those within 0.3 eV can differ, since a flatter band nearby can outweigh that state.", "The rest of the states lies in shells that aren't named, such as most elements' outer s, or in no orbital, as between the atoms.", "These states are calculated without spin–orbit coupling, which would split Br 4p.", "The remaining notes are on the crystal's structure and ground state.", "In a crystal of molecules, the gap in r²SCAN+rVV10 was typically 35 to 45% narrower than by G₀W₀ in our tests."], "caution": "Some of these results are doubtful; see the notes after them.", "values": {"filled_shells": {"C 2p": {"electrons_per_atom": 2.7, "centre_eV": -5.39, "lower_mark_eV": -9.8, "upper_mark_eV": -1.7}, "H 1s": {"electrons_per_atom": 0.7, "centre_eV": -6.56, "lower_mark_eV": -10.5, "upper_mark_eV": -3.7}, "O 2p": {"electrons_per_atom": 3.8, "centre_eV": -6.13, "lower_mark_eV": -9.0, "upper_mark_eV": -3.0}, "N 2p": {"electrons_per_atom": 3.8, "centre_eV": -5.48, "lower_mark_eV": -9.7, "upper_mark_eV": -2.1}, "Br 4p": {"electrons_per_atom": 5.0, "centre_eV": -3.05, "lower_mark_eV": -6.2, "upper_mark_eV": -1.4}}, "shares_within_0.3_eV_of_the_valence_band_top_percent": {"C 2p": 76, "N 2p": 21, "H 1s": 1, "O 2p": 1, "the rest": 2}, "shares_within_0.3_eV_of_the_conduction_band_bottom_percent": {"C 2p": 85, "N 2p": 4, "H 1s": 2, "O 2p": 2, "Br 4p": 1, "the rest": 7}, "shares_of_the_highest_filled_state_percent": {"C 2p": 79, "N 2p": 18, "H 1s": 1, "the rest": 1}, "shares_of_the_lowest_empty_state_percent": {"C 2p": 84, "N 2p": 6, "H 1s": 2, "O 2p": 1, "Br 4p": 1, "the rest": 6}}, "structure": {"cell": {"a": 6.058, "b": 7.143, "c": 16.456, "alpha": 85.58, "beta": 87.01, "gamma": 86.18}, "sites": [["C", "2i", 0.0216, 0.0498, 0.174], ["C", "2i", 0.1145, 0.8308, 0.6737], ["C", "2i", 0.0716, 0.2408, 0.2854], ["C", "2i", 0.1397, 0.1845, 0.2078], ["C", "2i", 0.1661, 1.0183, 0.7855], ["C", "2i", 0.2375, 0.9566, 0.7097], ["C", "2i", 0.2747, 0.425, 0.9308], ["C", "2i", 0.2711, 0.7321, 0.3368], ["C", "2i", 0.3016, 0.3972, 0.6246], ["C", "2i", 0.3192, 0.6105, 0.1969], ["C", "2i", 0.3248, 0.2661, 0.1627], ["C", "2i", 0.3477, 0.7634, 0.4124], ["C", "2i", 0.382, 0.4285, 0.6997], ["C", "2i", 0.3983, 0.7503, 0.9306], ["C", "2i", 0.4084, 0.57, 0.9033], ["C", "2i", 0.4085, 0.4388, 0.1568], ["C", "2i", 0.4051, 0.6369, 0.2798], ["C", "2i", 0.4373, 0.2996, 0.5698], ["H", "2i", 0.0751, 0.0021, 0.1149], ["H", "2i", 0.1667, 0.786, 0.6139], ["H", "2i", 0.1045, 0.784, 0.322], ["H", "2i", 0.1351, 0.447, 0.6092], ["H", "2i", 0.1383, 0.6105, 0.2025], ["H", "2i", 0.1273, 0.7786, 0.0076], ["H", "2i", 0.1664, 0.3401, 0.3134], ["H", "2i", 0.258, 0.1192, 0.8135], ["H", "2i", 0.2423, 0.8381, 0.456], ["H", "2i", 0.2766, 0.5058, 0.7425], ["H", "2i", 0.2707, 0.9778, -0.0151], ["H", "2i", 0.3863, 1.0075, 0.6788], ["H", "2i", 0.3554, 0.7341, 0.1557], ["O", "2i", 0.4431, 0.1511, 0.1083], ["N", "2i", 0.1676, 0.2998, 0.9529], ["N", "2i", 0.2722, 0.8354, 0.9878], ["Br", "2i", 0.3218, 0.2438, 0.4699]], "relaxed_in": "r²SCAN+rVV10", "starting_structure": "a measured one from the Crystallography Open Database"}, "ground_state": {"method": "r²SCAN+rVV10", "program": "our DFT code", "energy_above_hull_meV_per_atom": 259, "magnetic_order": "none"}, "notes_on_the_results": {"notes": ["What a shell has below the lowest energy that is counted, as in the 2s bands of N, O and F, is left out, so its count can be short. That limit may run through a band here, so the marks and centres of H 1s may depend on it.", "The remaining notes are on the crystal's structure and ground state.", "Its volume ends 6% smaller than in the measured structure from which it began. The calculation leaves out thermal and zero-point expansion."]}, "run_times": {"this_property": ["Our DFT code, r²SCAN+rVV10 single point with density of states (70 atoms, 48 k-points, 288-point k-mesh for the density of states): 2.6 min on 16 vCPUs (AMD EPYC)."]}}